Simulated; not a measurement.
{"formula": "Rb2Li2GeO4", "space_group": "P-1", "property": "elastic stiffness", "method": {"name": "r²SCAN, from the stresses under strains of about 1% with the atoms relaxed, at 0 K", "program": "dft", "known_error": "In our tests of r²SCAN on semiconductors and insulators without moments, the bulk modulus was typically 6% from the measured one (167 crystals), and the shear modulus 4%, mostly too high (57)."}, "notes": ["The constants are the independent ones, in Voigt's notation, with x along a and y in the plane of a and b.", "The first three moduli are a polycrystal's, as Hill's means of Reuss's and Voigt's bounds, and they give the sound speeds and the Debye temperature. The hydrostatic bulk modulus is a single crystal's, in the limit of zero pressure. The minimum conductivity is Cahill's estimate of what vibrations alone would carry in the same solid fully disordered, at high temperature, and isn't the crystal's.", "An elastically stable crystal can still have unstable vibrations.", "The remaining notes are on the crystal's structure and ground state.", "The gap in r²SCAN is typically 20 to 30% too narrow, by our tests."], "values": {"bulk_modulus_GPa": 48.1, "shear_modulus_GPa": 24.0, "young_modulus_GPa": 61.8, "poisson_ratio": 0.29, "elastically_stable": true, "elastic_constants_GPa": {"C11": 111, "C12": 19.8, "C13": 34.8, "C22": 93.0, "C23": 34.5, "C33": 60.4, "C44": 27.8, "C55": 26.0, "C66": 19.5, "C14": -3.8, "C15": 5.3, "C16": -2.7, "C24": -3.0, "C25": -0.8, "C26": -0.9, "C34": 1.7, "C35": 5.4, "C36": 0.5, "C45": -1.9, "C46": -0.5, "C56": -8.0}, "density_g_per_cm3": 3.96, "hydrostatic_bulk_modulus_GPa": 47.0, "bulk_modulus_bounds_GPa": [47.0, 49.1], "shear_modulus_bounds_GPa": [21.7, 26.3], "universal_anisotropy_index": 1.1, "bulk_over_shear_modulus": 2.0, "young_moduli_along_x_y_z_GPa": [89.2, 71.6, 38.7], "linear_compressibilities_along_x_y_z_per_TPa": [4.76, 5.69, 10.8], "longitudinal_sound_speed_km_per_s": 4.49, "transverse_sound_speed_km_per_s": 2.46, "mean_sound_speed_km_per_s": 2.74, "debye_temperature_K": 332, "minimum_lattice_thermal_conductivity_W_per_m_K": 0.86}, "structure": {"cell": {"a": 5.596, "b": 5.727, "c": 8.802, "alpha": 83.55, "beta": 74.19, "gamma": 85.35}, "sites": [["Rb", "2i", 0.0275, 0.1505, 0.2695], ["Rb", "2i", 0.2867, 0.7236, 0.0217], ["Li", "2i", 0.195, 0.5898, 0.4203], ["Li", "2i", 0.4273, 0.1836, 0.4392], ["Ge", "2i", 0.3556, 0.3148, 0.7235], ["O", "2i", 0.1327, 0.3595, 0.6103], ["O", "2i", 0.2285, 0.2015, 0.9179], ["O", "2i", 0.401, 0.8673, 0.3916], ["O", "2i", 0.4874, 0.4284, 0.2779]], "relaxed_in": "r²SCAN", "starting_structure": "a calculated one from the Materials Project"}, "ground_state": {"method": "r²SCAN", "program": "dft", "energy_above_hull_meV_per_atom": 0, "magnetic_order": "none"}, "run_times": {"this_property": ["r²SCAN relaxation in a fixed cell for the elastic constants, 13 runs (18 atoms, 84 k-points): from 12 s (1 step) to 31 s (5 steps) on 16 vCPUs (AMD EPYC), summing to 4.4 min."]}}